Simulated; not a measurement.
{"material": "amorphous Ge₀.₆Mg₀.₄O₁.₃₇N₀.₁₅ on GaN", "family": "amorphous insulators on GaN and silicon carbide", "design": {"channel": "GaN", "host": "Ge", "guest": "Mg", "share": 0.4, "nitrogen": 0.1}, "what": "one cell of amorphous Ge₀.₆Mg₀.₄O₁.₃₇N₀.₁₅", "formula": "Mg19Ge29N8O65", "method": "Quenched from the melt with the learned potential PET-MAD, which also gave the vibrations, and relaxed with its cell in r²SCAN (our DFT code). The gap with vibrations is from one snapshot, so its difference from the gap at rest is noisy. A gap is at Γ. It passes over one filled level for every 20 anions, and up to as many empty ones that are spread over fewer than ten atoms. The optical permittivity is from r²SCAN in VASP.", "check_against_measurements": {"summary": "Barriers for holes were compared with 18 photoemission values from three groups, mostly of simple oxides on GaN. A change of insulator within one group's values was 0.63 eV off, against 1.03 eV for predicting no change, but among the metal oxides alone it was hardly better than predicting no change. Barriers for electrons failed the same check (1.6 eV off, no better than no change), and oxynitrides, the interface's own dipole and the other properties are unchecked.", "properties": {"barrier for holes": {"bar": "missed, with an error in a change of 0.63 eV, where 0.5 was allowed and predicting no change gives 1.03", "least_change_taken_as_resolved": "0.65 eV"}}, "failed": {"barrier for electrons": "an error in a change of 1.63 eV, against a bar of 0.50 and 1.60 for predicting no change"}}, "known_limit": "Against 12 measured cases on GaN and SiC, ten of this method's conduction edges were within about 0.8 eV, as often high as low. MgO's was about 3 eV too low, and that of an oxide of Al and Ti 1.5 eV too high. So a change in the barrier for electrons between insulators was no better than predicting none.", "caveats": ["By our own rule, a cell is partly crystallised if its cations' strongest Bragg peak is over half a perfect crystal's. Glassy ones have 0.15 to 0.4 of it, and some lie between.", "The hybrid's gaps of these glasses can miss those of real films by about 2 eV either way. Silica's is 9.9 eV against a measured 8.9 (Afanas'ev and Stesmans, 2000), and MgO's barriers on GaN are 2.3 eV for holes and 0.1 for electrons, against a measured 1.2 and 2.8 (Supardan and colleagues, 2019)."], "quench_ps": 15.0, "partly_crystallised": false, "density_g_cm3": 3.899, "optical_permittivity_zz": 3.027, "gap_ev": {"r2scan": 2.823, "hse06": 3.962, "dielectric_dependent_pbe0": 5.517, "dielectric_dependent_pbe0_with_vibrations": 5.408}, "cations": {"Ge": {"anions_around": 4.138, "median_bond_angstrom": 1.791}, "Mg": {"anions_around": 4.789, "median_bond_angstrom": 2.039}}, "largest_force_left_ev_angstrom": 0.015, "structure_from_learned_potential": {"lattice_angstrom": [[11.666, 0.0, 0.0], [0.0, 11.666, 0.0], [0.0, 0.0, 11.666]], "sites_fractional": [["O", 0.5203, 0.4886, 0.4753], ["Mg", 0.871, 0.4683, 0.0734], ["O", 0.0272, 0.4213, 0.1218], ["Mg", 0.7331, 0.8754, 0.8707], ["Mg", 0.7076, 0.5989, 0.9175], ["Ge", 0.4038, 0.3016, 0.8149], ["Ge", 0.7164, 0.0705, 0.0371], ["O", 0.3655, 0.4292, 0.8909], ["O", 0.5343, 0.362, 0.0736], ["N", 0.1925, 0.9377, 0.4928], ["Ge", 0.4929, 0.4482, 0.3303], ["Ge", 0.5248, 0.76, 0.034], ["Mg", 0.827, 0.2025, 0.2368], ["Mg", 0.911, 0.7506, 0.6827], ["O", 0.9137, 0.5752, 0.212], ["O", 0.7427, 0.7067, 0.6592], ["Ge", 0.1889, 0.8573, 0.6314], ["O", 0.223, 0.5257, 0.0799], ["Ge", 0.6807, 0.8311, 0.6026], ["O", 0.856, 0.1039, 0.0958], ["O", 0.7874, 0.3445, 0.1632], ["Ge", 0.727, 0.2783, 0.5616], ["Ge", 0.3308, 0.8959, 0.1519], ["O", 0.0453, 0.0455, 0.9259], ["Ge", 0.3216, 0.6408, 0.5313], ["O", 0.1994, 0.953, 0.1105], ["Ge", 0.627, 0.4369, 0.7457], ["Mg", 0.7362, 0.6332, 0.2217], ["N", 0.1509, 0.6047, 0.2931], ["O", 0.8756, 0.5742, 0.9435], ["O", 0.6417, 0.7565, 0.9427], ["O", 0.7613, 0.6259, 0.3963], ["Ge", 0.6724, 0.8669, 0.2167], ["O", 0.6645, 0.9217, 0.7184], ["O", 0.7405, 0.4184, 0.8516], ["O", 0.8362, 0.3332, 0.475], ["O", 0.5809, 0.9392, 0.3063], ["Ge", 0.655, 0.4111, 0.1398], ["O", 0.4553, 0.8955, 0.0664], ["O", 0.3623, 0.2935, 0.5328], ["N", 0.7859, 0.8884, 0.4943], ["O", 0.5937, 0.7385, 0.175], ["Ge", 0.1558, 0.6016, 0.7276], ["Ge", 0.4162, 0.432, 0.5771], ["Mg", 0.9831, 0.3874, 0.5707], ["Mg", 0.3248, 0.2482, 0.247], ["O", 0.9583, 0.3191, 0.7214], ["Mg", 0.6604, 0.6014, 0.5374], ["O", 0.7231, 0.2495, 0.722], ["O", 0.2842, 0.2331, 0.758], ["O", 0.4, 0.5334, 0.2491], ["O", 0.4687, 0.3046, 0.308], ["Ge", 0.4667, 0.2233, 0.0602], ["O", 0.9841, 0.243, 0.29], ["Mg", 0.3349, 0.0653, 0.7772], ["Ge", 0.0848, 0.2987, 0.185], ["Mg", 0.4827, 0.8335, 0.395], ["O", 0.7074, 0.928, 0.0849], ["O", 0.738, 0.1039, 0.3331], ["O", 0.7596, 0.1183, 0.5729], ["O", 0.7007, 0.4425, 0.6133], ["O", 0.9257, 0.6878, 0.529], ["O", 0.2999, 0.0738, 0.938], ["Ge", 0.2521, 0.4057, 0.9949], ["Ge", 0.8383, 0.3115, 0.8049], ["O", 0.4845, 0.2102, 0.9077], ["O", 0.7952, 0.7973, 0.2663], ["O", 0.6332, 0.4759, 0.2769], ["O", 0.4047, 0.5785, 0.6473], ["O", 0.4181, 0.0795, 0.4471], ["O", 0.1932, 0.3421, 0.2744], ["Mg", 0.4175, 0.5877, 0.8278], ["O", 0.4208, 0.1294, 0.1719], ["N", 0.3573, 0.7171, 0.4055], ["O", 0.8853, 0.8022, 0.8644], ["Ge", 0.9667, 0.1506, 0.0006], ["Ge", 0.9653, 0.6877, 0.9197], ["O", 0.5706, 0.7683, 0.5216], ["O", 0.2707, 0.9185, 0.7327], ["Ge", 0.8039, 0.0397, 0.4534], ["N", 0.9642, 0.0555, 0.4402], ["O", 0.5921, 0.2435, 0.499], ["N", 0.4952, 0.3609, 0.703], ["O", 0.719, 0.0505, 0.8918], ["O", 0.7048, 0.5376, 0.0767], ["Ge", 0.4639, 0.1847, 0.555], ["Ge", 0.0683, 0.5725, 0.1655], ["O", 0.3202, 0.2942, 0.0757], ["Mg", 0.0625, 0.651, 0.4427], ["Ge", 0.8472, 0.76, 0.4183], ["Ge", 0.0357, 0.9231, 0.4754], ["Ge", 0.2843, 0.0186, 0.402], ["O", 0.483, 0.1069, 0.6809], ["O", 0.9963, 0.8158, 0.3768], ["O", 0.1362, 0.3615, 0.9185], ["Mg", 0.1352, 0.3235, 0.7612], ["Ge", 0.2994, 0.645, 0.2799], ["O", 0.294, 0.4936, 0.4893], ["O", 0.0321, 0.8784, 0.6257], ["Ge", 0.1768, 0.0664, 0.0107], ["O", 0.1332, 0.4662, 0.6726], ["N", 0.1908, 0.6983, 0.6003], ["O", 0.5835, 0.5633, 0.809], ["O", 0.0148, 0.489, 0.4457], ["O", 0.3516, 0.9313, 0.298], ["Ge", 0.0589, 0.1747, 0.4081], ["Mg", 0.5592, 0.1119, 0.2822], ["O", 0.1952, 0.1249, 0.3417], ["O", 0.0682, 0.6794, 0.0358], ["O", 0.2502, 0.6307, 0.8375], ["Mg", 0.8676, 0.4853, 0.3734], ["O", 0.3018, 0.7457, 0.1593], ["O", 0.0983, 0.2753, 0.507], ["Mg", 0.2527, 0.6714, 0.0031], ["Mg", 0.1621, 0.4203, 0.4176], ["Mg", 0.654, 0.0872, 0.7305], ["O", 0.8832, 0.2591, 0.938], ["O", 0.0258, 0.6621, 0.7788], ["O", 0.4226, 0.6719, 0.9762], ["O", 0.6232, 0.1583, 0.1114], ["N", 0.0922, 0.1802, 0.088]]}, "structure_after_r2scan": {"lattice_angstrom": [[11.664, -0.041, -0.268], [-0.041, 11.716, 0.126], [-0.268, 0.126, 11.603]], "sites_fractional": [["O", 0.5187, 0.488, 0.4767], ["Mg", 0.8619, 0.4708, 0.0695], ["O", 0.0221, 0.4286, 0.1182], ["Mg", 0.737, 0.879, 0.8709], ["Mg", 0.7042, 0.6106, 0.9147], ["Ge", 0.4049, 0.2997, 0.8134], ["Ge", 0.7102, 0.0725, 0.0386], ["O", 0.3668, 0.4257, 0.886], ["O", 0.5308, 0.3628, 0.0705], ["N", 0.1983, 0.9354, 0.4916], ["Ge", 0.4951, 0.4484, 0.3304], ["Ge", 0.5245, 0.7647, 0.0329], ["Mg", 0.823, 0.2055, 0.2367], ["Mg", 0.9168, 0.7578, 0.6821], ["O", 0.9068, 0.5796, 0.2091], ["O", 0.7496, 0.707, 0.6634], ["Ge", 0.1976, 0.854, 0.6316], ["O", 0.2331, 0.519, 0.0765], ["Ge", 0.6861, 0.8309, 0.6029], ["O", 0.8513, 0.1035, 0.1018], ["O", 0.7833, 0.3497, 0.164], ["Ge", 0.7295, 0.276, 0.5622], ["Ge", 0.3301, 0.8952, 0.1509], ["O", 0.0346, 0.0401, 0.9324], ["Ge", 0.3188, 0.6383, 0.5338], ["O", 0.1976, 0.955, 0.114], ["Ge", 0.629, 0.4358, 0.7461], ["Mg", 0.7348, 0.6384, 0.2196], ["N", 0.1503, 0.6007, 0.2927], ["O", 0.8704, 0.581, 0.9424], ["O", 0.639, 0.7651, 0.9418], ["O", 0.7598, 0.6286, 0.3973], ["Ge", 0.6694, 0.8701, 0.2226], ["O", 0.6692, 0.9226, 0.7148], ["O", 0.7451, 0.4136, 0.8531], ["O", 0.8324, 0.3357, 0.4742], ["O", 0.5809, 0.9372, 0.3126], ["Ge", 0.6502, 0.4164, 0.1395], ["O", 0.4499, 0.8955, 0.0636], ["O", 0.3638, 0.2931, 0.525], ["N", 0.7932, 0.8884, 0.4986], ["O", 0.5927, 0.7416, 0.1768], ["Ge", 0.1526, 0.6007, 0.7283], ["Ge", 0.4147, 0.4306, 0.5757], ["Mg", 0.9852, 0.3883, 0.5679], ["Mg", 0.3253, 0.2459, 0.2471], ["O", 0.9567, 0.3161, 0.7195], ["Mg", 0.6634, 0.6019, 0.5397], ["O", 0.724, 0.2456, 0.721], ["O", 0.2837, 0.2328, 0.752], ["O", 0.4028, 0.5392, 0.2505], ["O", 0.471, 0.3065, 0.3054], ["Ge", 0.467, 0.2213, 0.064], ["O", 0.9845, 0.2463, 0.2833], ["Mg", 0.3371, 0.0652, 0.7793], ["Ge", 0.084, 0.3028, 0.1778], ["Mg", 0.4802, 0.8305, 0.396], ["O", 0.6981, 0.9317, 0.0898], ["O", 0.7383, 0.1047, 0.3347], ["O", 0.7701, 0.1187, 0.5746], ["O", 0.7021, 0.4419, 0.6154], ["O", 0.9301, 0.6869, 0.5329], ["O", 0.2885, 0.0728, 0.9346], ["Ge", 0.2572, 0.4037, 0.9922], ["Ge", 0.8404, 0.3098, 0.8038], ["O", 0.4802, 0.2039, 0.9112], ["O", 0.796, 0.8017, 0.2686], ["O", 0.6346, 0.4771, 0.2779], ["O", 0.4066, 0.575, 0.6487], ["O", 0.4206, 0.0805, 0.4449], ["O", 0.1952, 0.3419, 0.2706], ["Mg", 0.4195, 0.5856, 0.8284], ["O", 0.423, 0.1266, 0.1772], ["N", 0.3537, 0.7156, 0.4081], ["O", 0.8892, 0.8069, 0.8637], ["Ge", 0.9603, 0.1436, 0.0058], ["Ge", 0.966, 0.6892, 0.9192], ["O", 0.5746, 0.7665, 0.5217], ["O", 0.2848, 0.9131, 0.7335], ["Ge", 0.81, 0.0406, 0.4566], ["N", 0.9688, 0.0557, 0.4372], ["O", 0.5937, 0.2373, 0.4988], ["N", 0.4967, 0.3575, 0.7026], ["O", 0.7169, 0.0503, 0.8936], ["O", 0.6983, 0.5431, 0.074], ["Ge", 0.4643, 0.1852, 0.5543], ["Ge", 0.0566, 0.5769, 0.1685], ["O", 0.3217, 0.2878, 0.0741], ["Mg", 0.0618, 0.6507, 0.4427], ["Ge", 0.8486, 0.761, 0.421], ["Ge", 0.0411, 0.9236, 0.4734], ["Ge", 0.2867, 0.0165, 0.3992], ["O", 0.4831, 0.106, 0.6822], ["O", 0.9978, 0.815, 0.3781], ["O", 0.1373, 0.3568, 0.9178], ["Mg", 0.1348, 0.3206, 0.7609], ["Ge", 0.2984, 0.6435, 0.2802], ["O", 0.2876, 0.4924, 0.4921], ["O", 0.0414, 0.8798, 0.6257], ["Ge", 0.1717, 0.0688, 0.0122], ["O", 0.125, 0.4671, 0.6738], ["N", 0.191, 0.6965, 0.6007], ["O", 0.5849, 0.5613, 0.806], ["O", 0.0101, 0.4901, 0.4391], ["O", 0.3528, 0.9287, 0.299], ["Ge", 0.0622, 0.1761, 0.4037], ["Mg", 0.5594, 0.1105, 0.2924], ["O", 0.1959, 0.1252, 0.3407], ["O", 0.0691, 0.6769, 0.0395], ["O", 0.2528, 0.6273, 0.8378], ["Mg", 0.8573, 0.4841, 0.3733], ["O", 0.3017, 0.7448, 0.1584], ["O", 0.0984, 0.2778, 0.5027], ["Mg", 0.2587, 0.6641, 0.0041], ["Mg", 0.1569, 0.4239, 0.4077], ["Mg", 0.6547, 0.0858, 0.7298], ["O", 0.8808, 0.2539, 0.9391], ["O", 0.0275, 0.6643, 0.7818], ["O", 0.4273, 0.6692, 0.9769], ["O", 0.622, 0.1605, 0.1118], ["N", 0.0897, 0.18, 0.0889]]}, "run_times": ["r²SCAN and HSE06 on the channel's crystal in our DFT code (4 atoms): 11 s on 16 vCPUs (Intel Xeon).", "melt, quench and vibrations of the glass with PET-MAD, 6 runs (121 atoms): 3,193 to 3,471 s each on 4 vCPUs (AMD EPYC).", "r²SCAN relaxation of the glass in our DFT code, 6 runs (121 atoms): 292 to 993 s each on 16 vCPUs (AMD EPYC, Intel Xeon).", "levels of the glass in our DFT code, once with HSE06 and twice with dielectric-dependent PBE0, 6 runs (121 atoms): 410 to 2,894 s each on 16 vCPUs (AMD EPYC, Intel Xeon).", "melt and quench of the insulator on the channel with PET-MAD, 10 runs (303 atoms): 1,592 to 7,774 s each on 16 vCPUs (AMD EPYC).", "r²SCAN relaxation of the stack in our DFT code, 10 runs (393 atoms): 361 to 806 s each on 16 vCPUs (AMD EPYC, Intel Xeon)."]}